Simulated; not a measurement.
{"fragment": "CHNH2", "formula": "CH3N", "face": "RhAl(110)", "about": "Part of a network of reactions for the thermal atomic layer deposition of RhAl on itself. The slab was cut from the crystal at rev-vdW-DF2's lattice (a = 2.990 Å), and is 6.4 Å thick, with its lowest 50% of atoms held and Al and Rh outermost. In rev-vdW-DF2 it had the lowest surface energy of 8 endings of 5 low-index faces that aren't polar, each in its smallest cell, at chemical potentials midway between those of the film's equilibria with its two neighbouring solids. In rev-vdW-DF2's tests of this slab with Cl, CO and an adatom, a finer k-mesh than the energies' moved an energy of adsorption by up to 0.04 eV (2.3%), a wider cell (where the site was the same) by 0.009 eV (0.5%), and more held layers by 0.06 eV (3.7%), where the percentages are of those energies' mean size.", "method": "Plane-wave PAW DFT. rev-vdW-DF2 made the structures and vibrations, from starts that learned potentials proposed, and r²SCAN+rVV10, optB88-vdW and RPBE are single points on those structures. optB88-vdW is close kin to rev-vdW-DF2, so their agreement shows little, and RPBE has no dispersion, so it binds large fragments too weakly. A star marks what is adsorbed. Each fragment is alone in its cell on a clean face, where a film that grows is crowded and rough. Energies are electronic, with no zero-point energy unless they say so. The slab is Al32Rh32, with its lowest 32 atoms held, in a cell of 1.01 nm² by 22.5 Å, with a dipole correction. Its k-mesh is 2×2 shifted for structures and 3×3 for energies, which are extrapolated from a Gaussian smearing of 0.2 eV. Each energy had a search for lower electronic states. rev-vdW-DF2's also tested for a magnet, and the other methods have spin only where it found one. Free molecules and solids were relaxed in rev-vdW-DF2 too, in cells and meshes of their own, and each method has one cutoff for them and the slab. Atoms count as bonded within 1.22 times the sum of their covalent radii plus 0.1 Å, and hollows of different stacking aren't told apart. Wavenumbers are with the slab held still, so by the reduced mass the stretch of a bond to one of its atoms is too low, by up to about half where that atom is much the lighter.", "search": "The learned potential PET-MAD relaxed 40 starts, which were made by docking it at random sites. It then tried 16 changes to the lowest. Another learned potential relaxed 96 more starts. DFT relaxed 5 of the proposed structures.", "known_errors": ["Against 9 binding energies of H, O and small molecules on Ru, Rh and Ir, derived from measurements, the mean absolute error was 0.33 eV (29% of the mean size) in rev-vdW-DF2, 0.49 (43%) in r²SCAN+rVV10, 0.33 (29%) in optB88-vdW and 0.29 (25%) in RPBE. In rev-vdW-DF2, all of them were too strong. RPBE's error is mostly that of NH₃ and two alkanes, which it binds too weakly or not at all. In rev-vdW-DF2, 7 differences between them of over 0.2 eV (0.61 on average) were 25% off, and 100% had the right sign. So rev-vdW-DF2 missed our pass mark (0.2 eV and 25%, with differences under 50% off and 85% right in sign). Trends between faces are barely tested. No measured case had a halogen, a precursor or a large ligand, or was on Mo or a compound.", "A random 75 early fragments were searched again, about three times as hard and from another seed. In rev-vdW-DF2 that found a state over 0.1 eV lower (3% of a mean formation energy) in 6 of them, by at most 0.8 eV. The larger ones among them had had about 50 to 65 starts on PET-MAD, where later ones have 112."], "formation_energy_eV": {"reaction": "CH4(g) + NH3(g) → CHNH2* + 2 H2(g)", "rev-vdW-DF2": 1.17, "r²SCAN+rVV10": 1.29, "optB88-vdW": 1.19, "RPBE": 1.81, "range": "0.64 eV, 47% of their mean size (0.12 eV without RPBE)", "signs": "agree"}, "in_rev-vdW-DF2": {"bonded": "C to 1 Rh", "bonds_to_the_slab_Å": {"C1–Rh(s)": [1.98]}, "own_bonds_Å": {"C1–H2": 1.1, "C1–N3": 1.32, "N3–H4": 1.03, "N3–H5": 1.02}, "bader_charge_e": 0.1, "bader_charges_e": {"C1": 0.41, "H2": 0.04, "N3": -1.15, "H4": 0.4, "H5": 0.39}, "work_function_eV": {"clean": 5.05, "with_it": 3.98}, "d_band_centre_of_the_bonded_atoms_when_clean_eV": -1.61, "largest_move_of_a_slab_atom_Å": 0.19, "wavenumbers_cm-1": "69 96 140 288 497 510 655 1007 1075 1331 1367 1580 2977 3291 3460", "poses_and_their_eV_above_it_on_the_structures_mesh": [["C to 1 Rh", 0.0], ["C to 1 Rh", 0.09], ["C to 1 Al and 2 Rh; N to 1 Al", 0.09], ["C to 1 Al and 1 Rh; N to 1 Al", 0.33]], "structure_Å": "C1 0.00 0.00 1.98; H2 0.54 0.77 2.56; N3 -0.60 -0.86 2.80; H4 -1.14 -1.64 2.41; H5 -0.54 -0.78 3.81; Rh(s) 0.02 0.02 0.00"}, "run_times": ["a search for a fragment's poses with the learned potential PET-MAD (69 atoms): 105 s on 16 vCPUs (AMD EPYC).", "relaxations with a learned potential, and not DFT (69 atoms): 11 s on one shared H100.", "rev-vdW-DF2 relaxation of a slab, 6 runs (64 to 69 atoms): 21 to 308 s each on 16 vCPUs (AMD EPYC, Intel Xeon).", "rev-vdW-DF2 single point on a slab, with a search for lower electronic states, 3 runs (64 to 69 atoms): 12 to 139 s each on 16 vCPUs (AMD EPYC).", "r²SCAN+rVV10 single point on a slab, with a search for lower electronic states, 2 runs (64 to 69 atoms): 55 to 81 s each on 16 vCPUs (AMD EPYC).", "optB88-vdW single point on a slab, with a search for lower electronic states, 2 runs (64 to 69 atoms): 19 to 27 s each on 16 vCPUs (AMD EPYC).", "RPBE single point on a slab, with a search for lower electronic states, 2 runs (64 to 69 atoms): 16 to 20 s each on 16 vCPUs (AMD EPYC).", "rev-vdW-DF2 force constants of an adsorbate by finite differences in the DFT code (69 atoms): 247 s on 16 vCPUs (AMD EPYC)."]}